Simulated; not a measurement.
{"film": "amorphous In–Ga–Zn oxide (In:Ga:Zn = 2:1:1)", "defect": "an oxygen vacancy", "method": "Plane-wave PAW DFT in VASP 6.6.1, with the potentials In_d, Ga_d_GW, Zn, O and H, at 450 eV, in a periodic amorphous cell of about 72 metal atoms, made self-consistent at the one k-point (¼, ¼, ¼). Each run begins with a rough one in PBEsol, which in a charged cell gives a BRMIX warning, as it starts from neutral atoms. Every run is a single point at a structure that r²SCAN relaxed in our DFT code, in a cell that a learned potential had quenched. A defect's structure is a minimum from a search about one site. It needn't be the lowest there, nor its charge the stable one. The cell has one defect for about 100 O, and a uniform background cancels any charge. Its O are matched to the perfect film's by the least movement, which also names any vacant site, and a distance from the defect is from the nearest of that site and its H. The O K edge is the absorption of X-rays by one O's 1s electron, in the dipole approximation, as the mean of three polarisations. The cell is made self-consistent, without spin, with a whole 1s electron or half of one taken from that O and from the cell, in the meta-GGA r²SCAN or LAK. With that density held, the empty levels are found at four special k-points. A line's energy is its level, plus the cost in total energy of the whole hole in the same functional, plus one constant for each method, which puts crystalline ZnO's highest peak at 537.6 eV, the median of seven published spectra, which span 1.1 eV. Lines are Gaussians, 1 eV wide at half height, and there are no vibrations or excitations of a second electron. Everything is for 528 to 548 eV. The edge is where the cross-section first reaches 0.25 Mb, the mean energy is weighted by it, and a peak is a maximum that stands out by 3% of the highest. An initial-state shift is the depth of r²SCAN's 1s level with no hole, less the mean in the perfect cell. For that, the levels of the half of the atoms that lie furthest from the defect are aligned with the perfect cell's. The O is the hydroxyl's, or at a vacancy the one within 4 Å whose level the vacancy changes most, up or down. It's compared with the O at the same site of the perfect film. A film's spectrum would be the mean over all its O. In, Ga and Zn count as bonded to O within 2.65, 2.35 and 2.5 Å, and to H within 2.45, 2.2 and 2.25, and H to O within 1.3.", "film's_making": "The film is modelled by 8 cubic, periodic and stoichiometric cells of 171 atoms, with no surface and no hydrogen of their own. A learned potential cooled each from a melt, at 10 K/ps from 1,900 to 700 K, at no pressure. r²SCAN relaxed the cells to zero pressure, though a cube keeps a shear stress of about 1 GPa, and aged them: it put a vacancy (neutral, and +2) or a proton at each O, or a hydride beside each metal atom, relaxed, undid that and relaxed again, and kept any form that was over 0.04 eV lower with no O–O or metal–metal bond. A wider search can still find lower ones. A sputtered or ALD film isn't made so, and its structure may differ.", "known_errors": "At three sites in r²SCAN with a whole hole, a 3×3×3 mesh in place of the four k-points changed the cross-section by 1% on average, and moved the edge and peaks by at most 0.1 eV, though a faint peak can come or go. No larger cell was tried, and no second code has repeated a spectrum.", "lab_check": "Six measured peaks of crystalline β-Ga₂O₃, In₂O₃ and Mg(OH)₂ were compared with our nearest ones. On the scale that we had fixed beforehand, from the highest peaks of ZnO and MgO, r²SCAN's with a whole hole were 1.0 eV off on average, or 30% of the peaks' spacing, which misses our bar of 15%. That matched different peaks of MgO, so after seeing the spectra we set the scale here on ZnO alone. On it the miss is 0.5 eV (15%) with a whole hole in either functional, which is no fresh test. Half a hole does as well on the oxides, but gives no separate first peak in the hydroxide. The heights weren't checked, and we found no measured spectrum of a film like these or of a defect.", "series": "O K edges: oxygen vacancies in amorphous In–Ga–Zn oxide (In:Ga:Zn = 2:1:1)", "cell": {"name": "cell 1, site 144", "atoms_with_no_defect": "In36 Ga18 Zn18 O99", "side_Å": 13.07, "film's_density_g/cm³": 6.1}, "charge": "0", "metals_about_the_vacant_site_in_the_perfect_film": "In3Zn", "atoms_within_4_Å_of_the_defect_or_described_below,_by_their_numbers_in_this_cell,_xyz_in_Å": "the vacant site: 0.00 0.00 0.00; Zn 55: 0.46 0.70 -1.48; In 17: -1.66 -0.59 -0.50; In 20: -0.83 1.61 1.28; In 3: 1.87 -1.59 0.82; O 101: -1.91 0.02 2.10; O 133: 0.55 -0.66 -2.86; O 88: 0.97 2.62 1.21; O 120: 2.13 1.70 -1.44; O 113: -1.90 -2.51 0.14; O 123: 0.57 -1.89 2.46; O 87: 2.88 -1.31 -1.04; O 137: -0.80 1.83 -2.69; O 155: 2.91 -0.04 1.75; O 127: -3.37 0.61 0.06; Zn 57: 1.41 -2.36 -2.15; O 131: -2.27 -0.98 -2.47; O 108: 1.10 -3.33 -0.26; O 80: -1.67 3.11 0.09; Zn 68: -1.17 -1.35 3.27; Zn 54: -0.85 3.38 -1.55", "O": "atom 155", "is": "the most changed O within 4 Å", "neighbours_(and_how_many_O_each_metal_has)": "Ga at 1.82 Å (4 O), In at 2.08 Å (5 O), In at 2.23 Å (6 O)", "from_the_defect_Å": 3.39, "in_the_perfect_film": "Ga at 1.82 Å (4 O), In at 2.11 Å (5 O), In at 2.23 Å (6 O)", "moved_from_there_Å": 0.02, "initial-state_shift_in_r²SCAN_eV": 0.06, "of_which_the_change_from_the_perfect_film_eV": 0.19, "absorption_in_the_perfect_film": {"cross-section_in_Mb_at_every_0.5_eV_from_528_eV": {"r²SCAN, whole hole": "0.00 0.00 0.00 0.00 0.00 0.02 0.06 0.15 0.31 0.50 0.73 0.93 1.00 0.90 0.72 0.72 0.79 0.84 0.85 0.84 0.83 0.81 0.72 0.57 0.46 0.40 0.36 0.34 0.34 0.33 0.32 0.32 0.32 0.33 0.33 0.33 0.34 0.35 0.35 0.35 0.37", "r²SCAN, half a hole": "0.00 0.00 0.00 0.00 0.01 0.05 0.11 0.20 0.30 0.42 0.59 0.82 1.01 0.95 0.81 0.80 0.87 0.95 0.98 1.01 1.08 1.07 0.95 0.78 0.66 0.56 0.50 0.47 0.43 0.40 0.40 0.39 0.39 0.39 0.38 0.38 0.38 0.39 0.39 0.41 0.41", "LAK, whole hole": "0.00 0.00 0.00 0.00 0.00 0.02 0.07 0.16 0.31 0.50 0.73 0.91 0.95 0.89 0.73 0.72 0.78 0.83 0.83 0.80 0.79 0.77 0.69 0.54 0.43 0.39 0.36 0.34 0.34 0.33 0.31 0.32 0.31 0.32 0.32 0.33 0.34 0.35 0.35 0.35 0.36"}, "peaks_in_eV_(and_Mb)": {"r²SCAN, whole hole": "534.0 (1.00), 536.9 (0.85)", "r²SCAN, half a hole": "534.1 (1.02), 538.2 (1.09)", "LAK, whole hole": "534.0 (0.95), 536.7 (0.84)"}, "edge_eV": {"r²SCAN, whole hole": 531.82, "r²SCAN, half a hole": 531.73, "LAK, whole hole": 531.81}, "mean_energy_eV": {"r²SCAN, whole hole": 538.34, "r²SCAN, half a hole": 538.61, "LAK, whole hole": 538.33}}, "absorption_with_the_defect": {"cross-section_in_Mb_at_every_0.5_eV_from_528_eV": {"r²SCAN, whole hole": "0.00 0.00 0.00 0.00 0.00 0.02 0.08 0.24 0.39 0.43 0.58 0.83 0.99 0.97 0.78 0.67 0.71 0.79 0.87 0.87 0.84 0.80 0.71 0.60 0.50 0.42 0.38 0.36 0.34 0.33 0.34 0.34 0.32 0.31 0.33 0.35 0.35 0.36 0.37 0.36 0.35", "r²SCAN, half a hole": "0.00 0.00 0.00 0.00 0.01 0.05 0.17 0.33 0.37 0.38 0.49 0.70 0.94 1.00 0.86 0.76 0.80 0.92 1.01 1.04 1.06 1.01 0.91 0.83 0.70 0.59 0.52 0.47 0.43 0.43 0.42 0.39 0.37 0.38 0.39 0.39 0.40 0.41 0.41 0.40 0.40", "LAK, whole hole": "0.00 0.00 0.00 0.00 0.00 0.02 0.09 0.25 0.38 0.43 0.60 0.82 0.94 0.93 0.76 0.67 0.70 0.79 0.86 0.85 0.81 0.76 0.68 0.57 0.48 0.40 0.37 0.35 0.33 0.32 0.34 0.34 0.31 0.30 0.32 0.34 0.34 0.36 0.36 0.36 0.35"}, "peaks_in_eV_(and_Mb)": {"r²SCAN, whole hole": "534.2 (1.01), 537.2 (0.88)", "r²SCAN, half a hole": "534.3 (1.01), 538.0 (1.06)", "LAK, whole hole": "534.2 (0.96), 537.2 (0.86)"}, "edge_eV": {"r²SCAN, whole hole": 531.54, "r²SCAN, half a hole": 531.25, "LAK, whole hole": 531.51}, "mean_energy_eV": {"r²SCAN, whole hole": 538.4, "r²SCAN, half a hole": 538.63, "LAK, whole hole": 538.39}}, "change_from_the_perfect_film_eV": {"edge": {"r²SCAN, whole hole": -0.28, "r²SCAN, half a hole": -0.49, "LAK, whole hole": -0.29}, "mean energy": {"r²SCAN, whole hole": 0.06, "r²SCAN, half a hole": 0.02, "LAK, whole hole": 0.06}}, "run_times": ["r²SCAN ground state, with core levels and field gradients, in VASP, 2 runs (170 to 171 atoms): 657 to 925 s each on 16 vCPUs (AMD EPYC, Intel Xeon).", "r²SCAN single point with a core hole, and its absorption at that density, in VASP, 2 runs (170 to 171 atoms): 1,454 to 1,502 s each on 16 vCPUs (AMD EPYC, Intel Xeon).", "r²SCAN single point with half a core hole, and its absorption at that density, in VASP, 2 runs (170 to 171 atoms): 3,028 to 3,170 s each on 16 vCPUs (Intel Xeon).", "LAK single point with a core hole, and its absorption at that density, in VASP, 2 runs (170 to 171 atoms): 1,588 to 2,598 s each on 16 vCPUs (AMD EPYC, Intel Xeon).", "LAK ground state, with core levels and field gradients, in VASP, 2 runs (170 to 171 atoms): 1,027 to 1,118 s each on 16 vCPUs (AMD EPYC, Intel Xeon)."]}